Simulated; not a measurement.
{"formula": "Y4Sb2AsS", "space_group": "P2/m", "property": "orbital make-up of the electronic states", "method": {"name": "r²SCAN+rVV10, with Löwdin's projections of the states", "program": "our DFT code", "known_error": "In our tests on 61 crystals, our DFT code and VASP agreed within 0.05 eV on a centre and 1 point on a share nine times in ten, but another choice of orbitals often changes a share by 10 to 60% of itself, and typically moves a centre by 0.1 eV, or by 0.3 for an early metal's d and 0.7 for a metal's p."}, "notes": ["Our DFT code projects the states on free atoms' orbitals, made orthogonal by Löwdin's method, and our own script averages over energy, so counts and shares are approximate.", "A shell's centre is the mean energy of the middle 80% of its filled states, over all its element's atoms, and its marks are the means around their 10% and 90% points. Its count includes its share of the bonds, so a formally empty shell has one too.", "Energies are from the Fermi level, and states are counted down to −17 eV. A shell may have gaps between its marks, so its centre is a mean and needn't be a level. Weight in a distant band can pull a mark far out, and the centre too.", "Densities of states are of both spins, and are converged to about 5%, except beside narrow peaks and in dips. Those at the Fermi level are averaged over about 0.1 eV, so beside a steep edge they take in its tail.", "The rest of the states lies in shells that aren't named, such as most elements' outer s, or in no orbital, as between the atoms. Most metals' empty p shells aren't projected on, so their neighbours' counts and shares take in part of that weight.", "The d shell of Y is wide enough to take in part of the neighbours' states, so its weight in the filled states and at the Fermi level can be too high.", "These states are calculated without spin–orbit coupling, which would split Sb 5p."], "values": {"filled_shells": {"Y 4d": {"electrons_per_atom": 2.0, "centre_eV": null, "lower_mark_eV": null, "upper_mark_eV": -0.9}, "Sb 5s": {"electrons_per_atom": 1.5, "centre_eV": -9.65, "lower_mark_eV": -10.1, "upper_mark_eV": -8.8}, "Sb 5p": {"electrons_per_atom": 3.9, "centre_eV": -2.72, "lower_mark_eV": -4.2, "upper_mark_eV": -1.5}, "As 4s": {"electrons_per_atom": 1.5, "centre_eV": -11.3, "lower_mark_eV": -11.5, "upper_mark_eV": -10.5}, "As 4p": {"electrons_per_atom": 4.0, "centre_eV": -3.19, "lower_mark_eV": -4.3, "upper_mark_eV": -2.0}, "S 3p": {"electrons_per_atom": 4.7, "centre_eV": -5.07, "lower_mark_eV": -5.6, "upper_mark_eV": -3.7}}, "states_at_the_fermi_level_per_eV_per_atom": 0.23, "mean_states_per_eV_per_atom_in_ranges_from_the_fermi_level": {"−1.5 to 0 eV": 0.17, "−0.3 to 0 eV": 0.2, "0 to 0.3 eV": 0.32, "0 to 1.5 eV": 0.45}, "shares_at_the_fermi_level_percent": {"Y 4d": 79, "Sb 5p": 9, "As 4p": 3, "S 3p": 2, "the rest": 6}, "states_at_the_fermi_level_per_eV_per_atom_of_its_element": {"Y 4d": 0.37, "Sb 5s": 0.002, "Sb 5p": 0.089, "As 4s": 0.003, "As 4p": 0.062, "S 3p": 0.043}}, "structure": {"cell": {"a": 7.234, "b": 4.183, "c": 7.29, "beta": 109.3}, "sites": [["Y", "2m", 0.244, 0, 0.7327], ["Y", "2n", 0.255, 0.5, 0.2669], ["Sb", "1a", 0, 0, 0], ["Sb", "1e", 0.5, 0.5, 0], ["As", "1f", 0, 0.5, 0.5], ["S", "1g", 0.5, 0, 0.5]], "relaxed_in": "r²SCAN+rVV10", "starting_structure": "a calculated one from the Alexandria database"}, "ground_state": {"method": "r²SCAN+rVV10", "program": "our DFT code", "energy_above_hull_meV_per_atom": 36, "magnetic_order": "none"}, "notes_on_the_results": {"notes": ["Part of Y 4d lies far down, among the s bands, which pull its lower mark down to −8.8 eV, and can pull its centre too, which comes out at −3.37 eV, so neither is given as a value.", "Within 1.5 eV of the Fermi level the density of states, per eV and atom and averaged over about 0.1 eV, is highest (0.70) at the upper end of that range. Within 1.5 eV of the Fermi level it is lowest (0.091) at −0.75 eV."]}, "run_times": {"this_property": ["Our DFT code, r²SCAN+rVV10 single point with density of states (8 atoms, 225 k-points, 1,600-point k-mesh for the density of states): 37 s on 16 vCPUs (AMD EPYC)."]}}